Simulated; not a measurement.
{"formula": "ZrS3", "space_group": "P2_1/m", "property": "the electronic and static permittivities, Born charges and optical vibrations at Γ", "method": {"name": "the dielectric response, starting from the crystal as relaxed in BLYP", "program": "our DFT code", "run_in": "BLYP", "as_run": ["Our DFT code calculated the response to a field and the vibrations at Γ by perturbation theory in BLYP, for the relaxed crystal. The k-mesh may be coarse for the vibrations. It wasn't refined further, since a small error in their forces would change the static permittivity by under 4%."], "by_quantity": ["birefringence: BLYP, of the electrons alone, at long wavelengths; in size", "refractive index: BLYP, of the electrons alone, at long wavelengths"], "in_general": "Perturbation theory gives the electronic permittivity and, except in most magnets, the Born charges. Where it can't take the ground state's functional, another stands in. Harmonic vibrations give the ions' part. Against measurements, r²SCAN's electronic permittivity was typically 5% off (HSE06's 2%), at worst 31% high or 66% low, and the top frequency 3%. Across 120 crystals, r²SCAN's static permittivity was typically 4% off below 20, and 21% above. Our DFT code gives the electrons' response and force constants. A repeat uses VASP. Our own scripts take slopes where runs give only forces or Berry phases, impose symmetry and sum rules, find the modes, and apply Gonze and Lee's formulas.", "caveats": ["In our tests r²SCAN's ε∞ was 7% above measurement in GaAs, but 29% in Cu₂O, whose band edge has d states."]}, "notes": ["Our DFT code calculated the response to a field and the vibrations at Γ by perturbation theory in BLYP, for the relaxed crystal. The k-mesh may be coarse for the vibrations. It wasn't refined further, since a small error in their forces would change the static permittivity by under 4%."], "caution": "Some of these results are doubtful; see the notes after them.", "values": {"electronic_permittivity": 4.26, "static_permittivity": 6.8, "refractive_index": 2.065, "birefringence": 0.976, "lowest_optical_vibration_at_Γ_in_cm⁻¹": 64, "highest_vibration_at_Γ_without_the_longitudinal_shift_in_cm⁻¹": 500, "highest_vibration_at_Γ_with_the_longitudinal_shift_in_cm⁻¹": 500}, "structure": {"cell": {"a": 5.323, "b": 3.719, "c": 14.337, "beta": 92.32}, "sites": [["Zr", "2e", 0.2393, 0.25, 0.4019], ["S", "2e", -0.0296, 0.25, 0.7094], ["S", "2e", 0.5753, 0.25, 0.7094], ["S", "2e", 0.7464, 0.25, 0.4669]], "relaxed_in": "BLYP", "starting_structure": "a calculated one from the Materials Project"}, "notes_on_the_results": {"notes": ["Electronic permittivity ε∞, with the ions held: 5.84 along b, and from 2.08 to 4.88 in the plane of a and c, with a mean of 4.26. Well below the gap and above the vibrations, the mean gives a refractive index of 2.065, and the birefringence is 0.976. Light that passes straight through the layers has indices of 2.209 and 2.416, which differ by 0.208. In BLYP, whose gaps are usually too narrow, the least direct gap is only 1.30 eV, so the index and the figures that follow from it may be too large. In our tests r²SCAN's ε∞ was 7% above measurement in GaAs, but 29% in Cu₂O, whose band edge has d states.", "Born charges in e, as means over directions: Zr +3.15 (principal values +0.82, +2.77 and +5.85), S1 −0.71 (principal values −1.65, −0.42 and −0.05), S2 −0.71 (principal values −1.65, −0.42 and −0.05), S3 −1.73 (principal values −2.55, −2.22 and −0.43).", "Static permittivity, with the ions free and the cell held: 11.7 along b, and from 2.13 to 6.59 in the plane of a and c, with a mean of 6.79. For a field straight across the layers it is 2.13. Of the 2.53 that the ions add to the mean, 1.88 comes from the vibration at 211 cm⁻¹ (kinetic energy 54% S and 46% Zr), 0.34 from that at 195 cm⁻¹ (97% S) and 0.23 from that at 259 cm⁻¹ (60% S and 40% Zr). The polar vibrations' mean frequency, weighted by what each adds and taken over inverse squares, is 212 cm⁻¹.", "Optical vibrations at Γ, without the longitudinal shift, run from 64 to 500 cm⁻¹, and number 21. The lowest one's kinetic energy is 76% S and 24% Zr, and the highest one's 99% S. With the field that a long polar wave brings, the highest frequency in any direction is 500 cm⁻¹."], "on_the_method": {"caveats": ["In BLYP, whose gaps are usually too narrow, the least direct gap is only 1.30 eV, so the index and the figures that follow from it may be too large.", "Its layers, chains or molecules are all but unbound in this functional, so its volume probably depends on where the relaxation stopped."]}}, "run_times": {"this_calculation": ["Our DFT code, BLYP DFPT Γ-point phonons, permittivity and Born charges with their ground state (8 atoms, 84 k-points, further k-points of its own for the field's response, cell with vacuum): 17 s on 16 vCPUs (AMD EPYC)."]}}